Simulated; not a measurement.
{"formula": "Y2RhIr", "space_group": "P4/mmm", "property": "electric field gradients and quadrupole couplings", "method": {"name": "r²SCAN", "program": "dft", "known_error": "These runs use's own PAW data, which differ from the ground state's."}, "notes": ["The gradients are for atoms at rest. Vzz is the tensor's principal value of largest size. A coupling is the size of eQVzz/h, for the isotope's tabulated quadrupole moment Q (Stone, IAEA, INDC(NDS)-0833, 2021).", "Spin–orbit coupling is left out, which can move the gradients at and beside Ir. In our tests it moved some heavy elements' by next to nothing, and Bi's in Bi₂Se₃ by over half."], "caution": "Some of these results are doubtful; see the notes after them.", "values": {"sites": {"Y": {"Vzz_1e21_V_per_m2": -2.25, "asymmetry": 0.45}, "Rh": {"Vzz_1e21_V_per_m2": -0.56, "asymmetry": 0.0}, "Ir": {"Vzz_1e21_V_per_m2": -1.1, "asymmetry": 0.0, "Vzz_axis": "along c", "isotope": "191Ir", "quadrupole_coupling_size_MHz": 21.7, "highest_NQR_line_MHz": 10.9}}}, "structure": {"cell": {"a": 4.845, "c": 3.395}, "sites": [["Y", "2e", 0, 0.5, 0.5], ["Rh", "1a", 0, 0, 0], ["Ir", "1c", 0.5, 0.5, 0]], "relaxed_in": "r²SCAN", "starting_structure": "a calculated one from the Open Quantum Materials Database"}, "ground_state": {"method": "r²SCAN", "program": "dft", "energy_above_hull_meV_per_atom": 12, "magnetic_order": "none"}, "notes_on_the_results": {"notes": ["At Ir, a coarser mesh of k-points changes the gradient by 8%.", "By Löwdin's projections in the DFT code, Ir's d orbitals hold 8.15 electrons, and dxy + dx²−y² − (dxz + dyz)/2 − dz² is +0.02, with z along the axis of Vzz. These counts move charge from anions to cations, so they compare only between sites with like neighbours, and to about 0.03 electron. A positive imbalance makes Vzz more positive, but uneven p orbitals, which aren't counted, often outweigh it.", "The gradient at Ir is less sure than the known error says.", "At Y and Rh, a coarser mesh of k-points may change the gradient by up to a quarter, or by 0.04 × 10²¹ V/m² where it is small.", "The remaining notes are on the crystal's structure and ground state.", "The crystal lies 12 meV per atom above another structure of this formula, one from the Materials Project in space group Fm-3m."]}, "run_times": {"this_property": ["r²SCAN single point with electric field gradients (4 atoms, 12,716 k-points): 3.0 min on 4 vCPUs (Intel Xeon).", "r²SCAN single point with electric field gradients on a coarser k-mesh as a check (4 atoms, 4,896 k-points): 21 s on 4 vCPUs (Intel Xeon).", "r²SCAN single point (4 atoms, 2,548 k-points): 20 s on 4 vCPUs (AMD EPYC).", "Together these used 15 vCPU-minutes."]}}